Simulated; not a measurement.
{"formula": "Rb3Ac2USe6", "space_group": "C2/m", "property": "Bader charges", "method": {"name": "r²SCAN+rVV10, with Bader's analysis of the density", "program": "our DFT code", "known_error": "In our tests on over 100 crystals, our DFT code's and VASP's mean charges of an element differed by 0.01 e in the median, and by about 0.3 e at most, in perchlorates, where our DFT code's match a calculation with all the electrons."}, "notes": ["A Bader charge is not an oxidation state: in a salt it's usually smaller, and in an alloy it also counts how the atoms share the space.", "Our own script averages the atoms' charges, and gives any maximum of the density on a bond between two like atoms of a non-metal or metalloid to those atoms.", "The values leave out spin–orbit coupling.", "The remaining notes are on the crystal's structure and ground state.", "A partly filled 5f shell has several states in r²SCAN, and a calculation can end in one that is up to 0.1 eV per atom above the lowest, with another gap and another ranking of the magnetic orders.", "The ground state's moments on uranium are the spins alone, without the orbital moments that spin–orbit coupling brings. The real moments on uranium, and their order, may be quite different, or they may vanish.", "r²SCAN puts the filled 5f levels of uranium too high and the empty ones too low, so the real gap may be much wider than r²SCAN's.", "The ground state's two gaps alone don't show whether spin–orbit coupling has inverted the bands.", "With spin–orbit coupling a gap in r²SCAN+rVV10 is usually too narrow, unless the bands are inverted, so it needn't be nearer the real one than the gap without.", "r²SCAN+rVV10 can choose the wrong magnetic order, or give one to a crystal that really has none."], "caution": "The crystal's structure or ground state is in some doubt; see the notes after the results.", "values": {"mean_charges_e": {"Rb": 0.79, "Ac": 2.0, "U": 1.86, "Se": -1.37}, "mean_basin_volumes_Å3": {"Rb": 29.4, "Ac": 26.2, "U": 23.5, "Se": 42.1}}, "structure": {"cell": {"a": 7.803, "b": 13.515, "c": 8.328, "beta": 108.22}, "sites": [["Rb", "2a", 0, 0, 0], ["Rb", "4g", 0, 0.3318, 0], ["Ac", "4h", 0, 0.1665, 0.5], ["U", "2d", 0, 0.5, 0.5], ["Se", "4i", 0.2477, 0, 0.7083], ["Se", "8j", 0.2304, 0.339, 0.7081]], "relaxed_in": "r²SCAN+rVV10", "starting_structure": "a calculated one from the Alexandria database"}, "ground_state": {"method": "r²SCAN+rVV10", "program": "our DFT code", "energy_above_hull_meV_per_atom": 7, "magnetic_order": "ferromagnetic", "kind_of_order_is_decided_in_this_method": false}, "notes_on_the_results": {"notes": ["The remaining notes are on the crystal's structure and ground state.", "The magnetic order is undecided, since the lowest states are too close to rank with confidence.", "The gap depends on the order: in r²SCAN+rVV10 and on the same k-points, another state, with opposed spins and no net moment, has a gap that is 0.06 eV wider."]}, "run_times": {"this_property": ["Our DFT code, r²SCAN+rVV10 single point with Bader charges (12 atoms, 160 k-points, spin-polarised): 97 s on 16 vCPUs (Intel Xeon)."]}}